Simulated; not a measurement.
{"formula": "Cs2KMo3F12", "space_group": "R-3m", "property": "electric field gradients and quadrupole couplings", "method": {"name": "r²SCAN+U (U = 2.7 eV on Mo)", "program": "dft", "known_error": "In our tests on 74 crystals, none a known magnet or with a U, 83 quadrupole couplings lay typically 10% from the measured ones, but small ones can be far off, and in four salts with nearly degenerate d orbitals Fe's Mössbauer splittings were mostly 1.6 to 3 times too large."}, "notes": ["The gradients are for atoms at rest. Vzz is the tensor's principal value of largest size. A coupling is the size of eQVzz/h, for the isotope's tabulated quadrupole moment Q (Stone, IAEA, INDC(NDS)-0833, 2021). A site's number counts its element's sites in the structure's order.", "The gradients are those of the magnetic state, whose order, uneven filling of the orbitals or slight distortion can give a site a gradient or an asymmetry that the structure's symmetry forbids. Where it makes a site's atoms differ, the largest is given. An NQR line leaves out the hyperfine field of that order, which would split it.", "The remaining notes are on the crystal's structure and ground state.", "The gap in r²SCAN+U may be too narrow, but a U on Mo or W can also open a gap in a crystal that is really a metal.", "r²SCAN+U can choose the wrong magnetic order, or give one to a crystal that really has none."], "caution": "The crystal's structure or ground state is in some doubt; see the notes after the results.", "values": {"sites": {"Cs": {"Vzz_1e21_V_per_m2": -3.09, "asymmetry": 0.0, "isotope": "133Cs", "quadrupole_coupling_size_MHz": 0.256, "highest_NQR_line_MHz": 0.055}, "K": {"Vzz_1e21_V_per_m2": 3.03, "asymmetry": 0.0, "Vzz_axis": "along c", "isotope": "39K", "quadrupole_coupling_size_MHz": 4.42, "highest_NQR_line_MHz": 2.21}, "Mo": {"Vzz_1e21_V_per_m2": -11.5, "asymmetry": 0.26, "isotope": "95Mo", "quadrupole_coupling_size_MHz": 6.1, "highest_NQR_line_MHz": 1.81}, "F1": {"Vzz_1e21_V_per_m2": 9.92, "asymmetry": 0.46}, "F2": {"Vzz_1e21_V_per_m2": 7.55, "asymmetry": 0.05}}}, "structure": {"cell": {"a": 7.824, "c": 19.1}, "sites": [["Cs", "6c", 0, 0, 0.3808], ["K", "3a", 0, 0, 0], ["Mo", "9d", 0.5, 0, 0.5], ["F", "18h", 0.1324, 0.8676, 0.1542], ["F", "18h", 0.1538, 0.8462, 0.7277]], "relaxed_in": "r²SCAN+U (U = 2.7 eV on Mo)", "starting_structure": "a calculated one from the Alexandria database"}, "ground_state": {"method": "r²SCAN+U", "program": "dft", "energy_above_hull_meV_per_atom": 10, "magnetic_order": "ferrimagnetic", "kind_of_order_is_decided_in_this_method": false}, "notes_on_the_results": {"notes": ["The remaining notes are on the crystal's structure and ground state.", "The magnetic order is undecided, since the lowest states are too close to rank with confidence.", "The gap depends on the order: in r²SCAN+U and on the same k-points, another state, with opposed spins and no net moment, has a gap that is 0.33 eV wider."]}, "run_times": {"this_property": ["r²SCAN+U single point with electric field gradients (18 atoms, 128 k-points, spin-polarised): 41 s on 16 vCPUs (Intel Xeon)."]}}